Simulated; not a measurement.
{"formula": "BaHI2", "space_group": "C2/m", "property": "spin–orbit splittings at the band edges", "method": {"name": "r²SCAN with spin–orbit coupling", "program": "dft", "known_error": "In our tests on 11 semiconductors with no atom heavier than tellurium, r²SCAN's split-off energies were typically 5% under the measured ones (in Carrier and Wei, arXiv:cond-mat/0403409), while its gaps are usually too narrow, and its spin splittings have had only one test against measurement (Sakano et al., arXiv:1205.3005)."}, "notes": ["The bands, and so the gap, were made self-consistent with spin–orbit coupling, with no atom moved.", "The crystal has an inversion, which with time reversal keeps every level twofold, so no band's spins are split.", "Coordinates of k are in the reciprocal axes of the conventional cell.", "The remaining notes are on the crystal's structure and ground state.", "The gap of a halide in r²SCAN+rVV10 is typically 25 to 35% too narrow, by our tests.", "With spin–orbit coupling a gap in r²SCAN+rVV10 is usually too narrow, so it needn't be nearer the real one than the gap without."], "caution": "The crystal's structure or ground state is in some doubt; see the notes after the results.", "structure": {"cell": {"a": 15.909, "b": 5.173, "c": 8.833, "beta": 121.76}, "sites": [["Ba", "4i", 0.2274, 0, 0.2294], ["H", "4i", 0.0011, 0, 0.9585], ["I", "4i", 0.1302, 0, 0.7764], ["I", "4i", 0.3867, 0, 0.6859]], "relaxed_in": "r²SCAN+rVV10", "starting_structure": "a calculated one from the Open Quantum Materials Database"}, "values": {"r²SCAN_gap_without_the_coupling_eV": 4.05, "r²SCAN_gap_with_the_coupling_eV": 3.83, "valence_top_at": "Γ", "conduction_bottom_at": "zone-boundary point k = (1, 0, −0.5)", "valence_spin_splitting_meV": 0, "valence_spin_splitting_coefficient_α_eV_Å": 0, "conduction_spin_splitting_meV": 0, "conduction_spin_splitting_coefficient_α_eV_Å": 0}, "ground_state": {"method": "r²SCAN+rVV10", "program": "dft", "energy_above_hull_meV_per_atom": 67, "magnetic_order": "none"}, "notes_on_the_results": {"notes": ["Without the coupling, neither edge is a threefold level that lies clear of the other bands, so no split-off energy is given.", "The remaining notes are on the crystal's structure and ground state.", "The crystal's relaxation began in space group P-1 with 8 atoms in the primitive cell, and ended within 0.03 Å of the higher symmetry of space group C2/m.", "The crystal's strongest bonds, judged by their lengths, formed layers before its relaxation, and now form a three-dimensional network."]}, "run_times": {"this_property": ["r²SCAN single point (8 atoms, 36 k-points): 9 s on 4 vCPUs (Intel Xeon).", "r²SCAN single point (8 atoms, 150 k-points): 13 s on 16 vCPUs (Intel Xeon).", "r²SCAN single point with band energies (8 atoms, 36 k-points, bands at 150 k-points): 8 s on 16 vCPUs (Intel Xeon).", "r²SCAN single point with band energies (8 atoms, 36 k-points, bands at 30 k-points): 20 s on 4 vCPUs (Intel Xeon).", "r²SCAN+SOC single point with band energies (8 atoms, 36 k-points, with a search for the band edges over many further k-points): 15 s on 16 vCPUs (Intel Xeon).", "Together these used 12 vCPU-minutes."]}}